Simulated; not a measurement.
{"formula": "ScCoGa5", "space_group": "P4/mmm", "property": "Bader charges", "method": {"name": "r²SCAN, with Bader's analysis of the density", "program": "our DFT code", "known_error": "In our tests on over 100 crystals, our DFT code's and VASP's mean charges of an element differed by 0.01 e in the median, and by about 0.3 e at most, in perchlorates, where our DFT code's match a calculation with all the electrons."}, "notes": ["Sites are numbered by element in the order of the structure's list, and are given only where an element's atoms differ by 0.05 e or more.", "A Bader charge is not an oxidation state: in a salt it's usually smaller, and in an alloy it also counts how the atoms share the space.", "Our own script averages the atoms' charges, and gives any maximum of the density on a bond between two like atoms of a non-metal or metalloid to those atoms.", "Electrons between the atoms, as in an electride, count as an atom's unless the density has a maximum there."], "values": {"mean_charges_e": {"Sc": 1.43, "Co": -0.59, "Ga": -0.17}, "charges_of_unlike_sites_e": {"Ga1": -0.54, "Ga2": -0.07}, "mean_basin_volumes_Å3": {"Sc": 11.0, "Co": 13.6, "Ga": 17.1}}, "structure": {"cell": {"a": 4.101, "c": 6.562}, "sites": [["Sc", "1a", 0, 0, 0], ["Co", "1b", 0, 0, 0.5], ["Ga", "1c", 0.5, 0.5, 0], ["Ga", "4i", 0, 0.5, 0.3042]], "relaxed_in": "r²SCAN", "starting_structure": "a calculated one from the Materials Project"}, "ground_state": {"method": "r²SCAN", "program": "our DFT code", "energy_above_hull_meV_per_atom": 0, "magnetic_order": "none"}, "run_times": {"this_property": ["Our DFT code, r²SCAN single point with Bader charges (7 atoms, 810 k-points): 25 s on 4 vCPUs (AMD EPYC)."]}}